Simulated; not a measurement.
{"formula": "TiPdAg2", "space_group": "P4mm", "property": "electric field gradients and quadrupole couplings", "method": {"name": "r²SCAN", "program": "our DFT code", "known_error": "In our tests on 74 crystals, none a known magnet or with a U, 83 quadrupole couplings lay typically 10% from the measured ones, but small ones can be far off, and in four salts with nearly degenerate d orbitals Fe's Mössbauer splittings were mostly 1.6 to 3 times too large."}, "notes": ["The gradients are for atoms at rest. Vzz is the tensor's principal value of largest size. A coupling is the size of eQVzz/h, for the isotope's tabulated quadrupole moment Q (Stone, IAEA, INDC(NDS)-0833, 2021). A site's number counts its element's sites in the structure's order.", "The gradient at Pd is what is left of large parts that cancel. In our repeats of gradients over 0.3 × 10²¹ V/m² that passed our other checks, our DFT code's and VASP's sizes differed by over a quarter at 3 of 36 sites of Pd and 12 of 55 of Pt.", "The gradients are those of the magnetic state, whose order, uneven filling of the orbitals or slight distortion can give a site a gradient or an asymmetry that the structure's symmetry forbids. Where it makes a site's atoms differ, the largest is given. An NQR line leaves out the hyperfine field of that order, which would split it.", "The remaining notes are on the crystal's structure and ground state.", "r²SCAN can give a metal moments that are too large, or that the real one lacks, and can choose the wrong order."], "caution": "Some of these results are doubtful; see the notes after them.", "structure": {"cell": {"a": 2.886, "c": 7.928}, "sites": [["Ti", "1a", 0, 0, 0], ["Pd", "1b", 0.5, 0.5, 0.2201], ["Ag", "1a", 0, 0, 0.4762], ["Ag", "1b", 0.5, 0.5, 0.7374]], "relaxed_in": "r²SCAN", "starting_structure": "a calculated one from the Alexandria database"}, "values": {"sites": {"Ti": {"Vzz_1e21_V_per_m2": 1.72, "asymmetry": 0.0, "Vzz_axis": "along c", "isotope": "49Ti", "quadrupole_coupling_size_MHz": 10.3, "highest_NQR_line_MHz": 2.21}, "Pd": {"Vzz_1e21_V_per_m2": 0.69, "asymmetry": 0.0, "isotope": "105Pd", "quadrupole_coupling_size_MHz": 11.0, "highest_NQR_line_MHz": 3.31}, "Ag1": {"Vzz_1e21_V_per_m2": 1.1, "asymmetry": 0.0}, "Ag2": {"Vzz_1e21_V_per_m2": -3.15, "asymmetry": 0.0}}}, "ground_state": {"method": "r²SCAN", "program": "our DFT code", "energy_above_hull_meV_per_atom": 95, "magnetic_order": "antiferromagnetic", "kind_of_order_is_decided_in_this_method": false}, "notes_on_the_results": {"notes": ["At Pd, Ag1 and Ag2, a coarser mesh of k-points may change the gradient by up to a quarter, or by 0.04 × 10²¹ V/m² where it is small.", "The remaining notes are on the crystal's structure and ground state.", "The magnetic order is undecided, since the lowest states are too close to rank with confidence."]}, "run_times": {"this_property": ["Our DFT code, r²SCAN single point with electric field gradients, 2 runs (8 atoms, spin-polarised): 30 s (1,452 k-points) and 1.9 min (3,136 k-points) on 16 vCPUs."]}}